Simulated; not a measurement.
{"material": "amorphous SiO₂/largely crystalline HfO₂ with an oxide layer of 50% Ta and 50% Tl", "family": "dipole layers between amorphous silica and largely crystalline hafnia", "design": {"dopant": "Tl", "codopant": "Ta", "share": 50}, "added_cations_1e14_per_cm2": {"Ta": 3.63, "Tl": 3.63}, "method": "Learned potentials made this structure. NEP89 quenched the two films, and PET-MAD relaxed them, and then, with every mass set to 25 u, melted the middle of the stack at 5000 K, held it at 3200 K for 4.5 ps, cooled it to 1400 K in 9 ps and then to 100 K, and relaxed it. r²SCAN at 500 eV (PAW, Γ point, dipole correction) then relaxed it for up to 12 steps, towards 0.12 eV/Å. Atoms tagged 0 stayed where the potentials put them, and those tagged 2 moved as one body. The undoped stacks' and crystalline oxides' values were calculated beforehand in the DFT code, with the same PAW files. A threshold shift is the vacuum step of a blank, which is the same stack with a layer of HfO₂, less this stack's.", "check_against_measurements": "This method missed its check: for six elements, differences between mean shifts were 0.32 V off, where 0.25 was allowed and predicting no change gives 0.44. That supports a large change's direction, and not its size. The other quantities are unchecked. No measured shift was compared for Tl.", "limits": "There is no silicon channel, gate metal or fixed charge, and the layer was put at the interface by hand. The potentials have no explicit long-range electrostatics. PET-MAD's energies favour large dipoles more than r²SCAN's do, so it probably exaggerates differences between layers. The slab's free faces can set its gap. The melt's height is fixed by an assumed volume for each oxide, which the added thickness mostly repeats.", "note": "This is one small glass. Its step scatters from glass to glass by 0.6 to 1.2 V, depending on the layer, so only the mean of many is a prediction. A state's shares are as the DFT code divides it among the atoms, and another division would give other shares.", "zero_of_the_shifts": "The blank only adds HfO₂ to HfO₂, which should shift nothing, yet its vacuum step lies 0.26 ± 0.05 V from that of the stack with no layer, for an unknown cause. So the zero of these shifts is unsure by about that much, and those from the blank were mostly more negative than the measured ones.", "threshold_shift_of_all_cells_V": {"mean": -0.627, "standard_error": 0.073, "cells": 128, "mean_from_the_stack_with_no_layer": -0.362}, "r2SCAN": {"vacuum_step_hafnia_less_silica_eV": -0.378, "slab_gap_eV": 3.956, "highest_filled_state_shares": {"O": 0.61, "Si": 0.02, "Hf": 0.01, "Ta": 0.03, "Tl": 0.32}, "lowest_empty_state_shares": {"O": 0.4, "Si": 0.01, "Hf": 0.23, "Ta": 0.08, "Tl": 0.28}, "threshold_shift_V": -1.452, "largest_force_left_eV_per_angstrom": 0.556, "dopants": {"Ta": {"effective_coordination_number": 4.42, "oxygen_bond_angstrom": 1.911, "share_of_its_oxygens_on_Si": 0.1, "share_of_its_oxygens_on_Hf": 0.8}, "Tl": {"effective_coordination_number": 3.22, "oxygen_bond_angstrom": 2.637, "share_of_its_oxygens_on_Si": 0.6, "share_of_its_oxygens_on_Hf": 0.3}}, "Si_O_Si_bridges": 45, "oxygens_on_one_Si": 6, "O_O_bonds": 0}, "structure_from_the_learned_potentials": {"cell_angstrom": [10.5, 10.5, 29.0], "elements": "O O Si O O Si O O O O Si Si O Si O O Si Si Si O Si O O O Si Si O O O O Si Si O O O O Si O O O O O Si O Si Si O Si O O O O Si O O O O O O O O Si O Si Si Si O O Si O O O O O Hf O O O O O O Hf Hf Hf Hf O Hf Hf O O O O O O O Hf O Hf O O O O O O Hf O Hf Hf O O Hf O Hf O O O O O Hf Hf Hf O O Hf O O O Hf O O O Hf Hf O O Hf O O O O Hf Hf O O O Ta O O O O O Tl Tl O O Ta O Ta O O Tl Ta Tl O", "tags": "10011100110111100111001010010100011010000001010000110001011001111111010121122121211112211111222221211221122211222122111111112222111221221211222211111111111111111111", "positions_angstrom": [[0.186, 3.787, 11.879], [4.109, 6.675, 7.21], [1.584, 4.051, 7.733], [9.682, 9.715, 11.643], [7.121, 5.754, 10.931], [1.541, 4.238, 11.085], [2.352, 7.379, 5.456], [8.678, 5.124, 7.35], [3.849, 2.309, 9.595], [9.027, 3.672, 9.483], [1.629, 8.667, 6.177], [9.674, 3.223, 13.056], [1.459, 9.844, 12.985], [1.266, 9.399, 9.131], [6.584, 10.357, 12.219], [1.655, 8.47, 7.803], [7.398, 9.168, 8.266], [2.939, 9.317, 13.471], [9.123, 10.279, 10.224], [4.948, 1.974, 11.957], [3.836, 0.393, 6.035], [2.869, 3.189, 7.265], [0.372, 7.502, 12.725], [0.127, 3.354, 7.569], [1.766, 6.64, 12.98], [7.943, 5.652, 5.986], [7.91, 9.407, 5.166], [1.283, 8.569, 10.536], [6.96, 10.434, 7.346], [2.255, 0.145, 9.373], [5.672, 6.67, 7.629], [6.789, 10.482, 5.725], [5.194, 10.15, 5.485], [10.273, 10.063, 9.08], [4.033, 10.142, 12.67], [5.534, 3.272, 6.391], [0.566, 8.932, 11.975], [0.074, 8.82, 5.689], [6.182, 8.06, 8.325], [6.534, 6.389, 6.298], [7.602, 4.289, 5.114], [2.514, 9.981, 5.783], [3.943, 3.288, 6.035], [4.79, 10.481, 10.174], [9.007, 8.393, 5.892], [5.162, 0.344, 11.742], [3.984, 0.674, 7.64], [2.973, 6.073, 6.204], [8.116, 2.613, 7.016], [3.692, 1.853, 5.281], [1.91, 5.71, 11.665], [1.585, 4.276, 9.432], [9.042, 3.619, 7.864], [3.614, 4.779, 5.381], [7.008, 1.477, 5.08], [1.807, 5.886, 14.389], [8.846, 6.849, 5.339], [2.641, 3.202, 11.68], [8.336, 2.981, 12.122], [8.65, 8.45, 7.49], [5.913, 5.393, 8.598], [3.739, 0.757, 9.204], [8.602, 1.279, 10.211], [8.133, 2.781, 10.536], [4.104, 3.009, 11.026], [6.142, 4.814, 10.123], [9.275, 4.282, 14.208], [4.703, 4.509, 10.856], [7.038, 2.917, 5.85], [7.843, 9.393, 9.778], [1.665, 5.462, 6.955], [6.66, 3.222, 10.042], [0.406, 6.04, 23.913], [9.185, 6.104, 20.296], [3.037, 0.822, 19.775], [8.046, 7.781, 21.904], [5.326, 0.785, 22.099], [3.214, 9.458, 15.055], [8.091, 2.529, 23.859], [3.86, 9.508, 20.323], [0.401, 2.54, 23.918], [7.72, 7.787, 19.727], [2.971, 7.784, 19.64], [8.988, 4.827, 16.09], [2.984, 4.227, 19.625], [0.399, 9.542, 23.92], [6.799, 4.28, 23.486], [0.156, 6.116, 18.736], [4.021, 0.845, 17.963], [5.596, 2.398, 16.124], [3.858, 6.044, 20.254], [9.152, 7.727, 18.191], [8.047, 4.278, 21.901], [8.091, 9.526, 23.865], [5.326, 4.285, 22.096], [1.548, 7.791, 23.49], [0.076, 0.788, 22.102], [10.404, 9.404, 18.384], [2.796, 7.796, 21.904], [4.059, 2.537, 20.291], [10.126, 1.857, 13.836], [8.046, 0.777, 21.906], [5.326, 7.788, 22.098], [2.36, 5.968, 18.232], [7.821, 4.34, 19.861], [0.074, 7.79, 22.104], [4.211, 2.536, 22.385], [6.797, 7.781, 23.489], [6.834, 9.514, 19.883], [9.115, 4.5, 18.301], [1.546, 0.79, 23.494], [8.096, 6.025, 23.859], [9.462, 2.535, 22.388], [6.87, 0.799, 17.911], [5.65, 2.534, 23.913], [2.842, 9.542, 23.864], [1.832, 2.327, 19.087], [9.257, 9.772, 16.422], [10.45, 2.794, 18.634], [5.62, 5.788, 17.579], [10.122, 1.094, 15.704], [0.978, 7.804, 19.498], [9.84, 2.826, 16.593], [7.901, 0.702, 19.656], [2.797, 4.288, 21.9], [2.847, 6.04, 23.854], [2.844, 2.543, 23.862], [9.464, 6.034, 22.387], [0.907, 4.477, 19.578], [7.005, 4.849, 16.636], [6.767, 2.685, 19.456], [9.46, 9.537, 22.391], [6.795, 0.78, 23.491], [4.182, 6.031, 16.193], [5.653, 6.034, 23.91], [4.214, 6.037, 22.382], [9.238, 2.61, 20.254], [0.076, 4.285, 22.102], [9.32, 9.502, 20.168], [1.382, 0.673, 16.282], [1.551, 4.288, 23.488], [4.209, 9.538, 22.389], [5.649, 9.533, 23.917], [2.797, 0.794, 21.907], [2.982, 7.746, 13.011], [7.932, 8.285, 16.324], [3.685, 8.438, 17.854], [6.635, 5.934, 19.514], [1.758, 10.143, 18.746], [4.649, 4.063, 18.275], [6.862, 8.953, 15.039], [6.314, 7.703, 12.775], [4.821, 3.937, 14.457], [0.28, 5.647, 16.73], [6.661, 7.658, 17.639], [5.483, 2.094, 17.876], [1.18, 8.527, 16.838], [2.616, 9.659, 16.866], [2.452, 3.801, 16.273], [9.679, 0.86, 18.432], [9.221, 6.434, 10.105], [2.294, 5.539, 16.259], [7.208, 0.779, 14.311], [8.59, 6.773, 15.528]]}, "structure_after_r2SCAN": {"cell_angstrom": [10.5, 10.5, 29.0], "elements": "O O Si O O Si O O O O Si Si O Si O O Si Si Si O Si O O O Si Si O O O O Si Si O O O O Si O O O O O Si O Si Si O Si O O O O Si O O O O O O O O Si O Si Si Si O O Si O O O O O Hf O O O O O O Hf Hf Hf Hf O Hf Hf O O O O O O O Hf O Hf O O O O O O Hf O Hf Hf O O Hf O Hf O O O O O Hf Hf Hf O O Hf O O O Hf O O O Hf Hf O O Hf O O O O Hf Hf O O O Ta O O O O O Tl Tl O O Ta O Ta O O Tl Ta Tl O", "tags": "10011100110111100111001010010100011010000001010000110001011001111111010121122121211112211111222221211221122211222122111111112222111221221211222211111111111111111111", "positions_angstrom": [[0.059, 4.174, 11.721], [4.109, 6.675, 7.21], [1.584, 4.051, 7.733], [9.774, 9.745, 11.623], [6.93, 5.628, 11.041], [1.502, 4.422, 11.015], [2.352, 7.379, 5.456], [8.678, 5.124, 7.35], [3.589, 2.228, 9.643], [8.94, 3.726, 9.464], [1.629, 8.667, 6.177], [9.583, 3.564, 12.892], [1.744, 9.889, 12.632], [1.32, 9.315, 9.158], [6.825, 10.82, 12.066], [1.655, 8.47, 7.803], [7.398, 9.168, 8.266], [3.179, 9.351, 13.232], [9.217, 10.322, 10.198], [4.706, 1.942, 11.982], [3.836, 0.393, 6.035], [2.869, 3.189, 7.265], [0.507, 7.589, 12.846], [0.127, 3.354, 7.569], [1.873, 6.654, 12.96], [7.943, 5.652, 5.986], [7.91, 9.407, 5.166], [1.19, 8.385, 10.476], [6.96, 10.434, 7.346], [2.462, -0.136, 9.509], [5.672, 6.67, 7.629], [6.789, 10.482, 5.725], [5.194, 10.15, 5.485], [10.398, 10.115, 9.088], [4.41, 9.83, 12.341], [5.534, 3.272, 6.391], [0.654, 8.918, 11.92], [0.074, 8.82, 5.689], [6.182, 8.06, 8.325], [6.534, 6.389, 6.298], [7.602, 4.289, 5.114], [2.514, 9.981, 5.783], [3.943, 3.288, 6.035], [5.078, 10.662, 10.005], [9.007, 8.393, 5.892], [5.328, 0.456, 11.609], [3.984, 0.674, 7.64], [2.973, 6.073, 6.204], [8.116, 2.613, 7.016], [3.692, 1.853, 5.281], [2.006, 5.868, 11.545], [1.589, 4.366, 9.382], [9.042, 3.619, 7.864], [3.614, 4.779, 5.381], [7.008, 1.477, 5.08], [1.878, 5.65, 14.226], [8.846, 6.849, 5.339], [2.446, 3.287, 11.684], [8.277, 3.116, 12.021], [8.65, 8.45, 7.49], [5.913, 5.393, 8.598], [3.788, 0.707, 9.206], [8.75, 1.336, 10.154], [8.071, 2.766, 10.47], [3.886, 2.974, 11.04], [6.03, 4.732, 10.105], [9.096, 4.699, 13.929], [4.556, 4.42, 10.747], [7.038, 2.917, 5.85], [7.916, 9.449, 9.753], [1.665, 5.462, 6.955], [6.576, 3.143, 9.982], [0.488, 6.669, 23.536], [9.265, 6.741, 19.929], [3.156, 1.432, 19.431], [8.128, 8.41, 21.527], [5.408, 1.415, 21.722], [3.407, 9.855, 14.743], [8.173, 3.159, 23.481], [3.981, 10.121, 19.962], [0.483, 3.169, 23.541], [7.808, 8.442, 19.366], [3.045, 8.426, 19.297], [9.1, 5.414, 15.794], [3.076, 4.797, 19.227], [0.481, 10.172, 23.542], [6.881, 4.91, 23.108], [0.224, 6.799, 18.401], [4.141, 1.498, 17.602], [5.578, 3.182, 15.777], [3.922, 6.656, 19.858], [9.258, 8.357, 17.841], [8.129, 4.908, 21.523], [8.173, 10.156, 23.487], [5.408, 4.915, 21.718], [1.63, 8.42, 23.113], [0.158, 1.417, 21.725], [10.547, 10.028, 18.071], [2.878, 8.426, 21.526], [4.193, 3.153, 19.881], [10.147, 2.274, 13.681], [8.128, 1.407, 21.529], [5.408, 8.418, 21.72], [2.413, 6.76, 17.874], [7.893, 4.974, 19.497], [0.156, 8.42, 21.726], [4.292, 3.166, 22.008], [6.879, 8.411, 23.112], [6.961, 10.196, 19.433], [9.194, 5.154, 17.949], [1.628, 1.42, 23.116], [8.178, 6.654, 23.482], [9.544, 3.164, 22.01], [7.021, 1.535, 17.449], [5.732, 3.163, 23.536], [2.924, 10.171, 23.486], [1.8, 2.852, 19.133], [9.399, 10.333, 16.098], [10.63, 3.484, 18.324], [5.697, 6.465, 17.268], [10.281, 1.663, 15.585], [1.038, 8.466, 19.198], [10.074, 3.516, 16.267], [8.021, 1.387, 19.235], [2.879, 4.918, 21.522], [2.929, 6.67, 23.477], [2.926, 3.173, 23.484], [9.546, 6.664, 22.01], [1.019, 5.174, 19.222], [7.097, 5.53, 16.315], [6.881, 3.289, 19.119], [9.542, 10.167, 22.013], [6.877, 1.41, 23.113], [4.228, 6.431, 15.883], [5.735, 6.664, 23.532], [4.296, 6.667, 22.004], [9.33, 3.24, 19.86], [0.158, 4.915, 21.724], [9.425, 10.183, 19.79], [1.607, 1.288, 15.926], [1.633, 4.918, 23.111], [4.291, 10.167, 22.011], [5.731, 10.163, 23.539], [2.879, 1.424, 21.529], [3.107, 7.712, 13.133], [8.101, 8.847, 16.0], [3.849, 9.018, 17.511], [6.724, 6.593, 19.19], [1.914, 10.725, 18.386], [4.879, 4.731, 18.015], [6.996, 9.555, 14.76], [6.977, 8.318, 12.654], [5.647, 4.887, 13.909], [0.414, 6.251, 16.394], [6.792, 8.278, 17.296], [5.566, 2.775, 17.514], [1.298, 9.132, 16.506], [2.761, 10.221, 16.518], [2.498, 4.266, 16.932], [9.849, 1.518, 17.952], [9.012, 6.358, 10.254], [2.408, 5.876, 16.145], [7.165, 1.462, 14.252], [8.746, 7.352, 15.155]]}, "run_times": ["melt and quench of 2 cells with the learned potential PET-MAD, 64 runs (164 atoms): 2,117 to 5,622 s each on 4 vCPUs (AMD EPYC, Intel Xeon).", "r²SCAN relaxation, 128 runs (164 atoms): 115 to 777 s each on 16 vCPUs (AMD EPYC, Intel Xeon).", "HSE06 single point, 4 runs (164 atoms): 643 to 810 s each on 16 vCPUs (AMD EPYC)."]}